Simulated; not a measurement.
{"formula": "RbVI3", "space_group": "P6_3cm", "property": "relaxed structure and formation energy", "method": {"name": "r²SCAN+U+rVV10 (U = 1 eV on V)", "program": "our DFT code", "known_error": "On oxides and halides with a U in our tests, it missed measured formation enthalpies by 0.03 eV per atom and volumes by 2% on average. Its competing phases and elements may have used any of our builds. Put on one zero, their energies agreed within 0.13 meV per atom in nine of ten, but about one magnetic run in fifty ended in another state."}, "notes": ["The values with spin–orbit coupling rest on a further run, with no atom moved and the spins started along c. All the others leave it out. In our tests on six compounds, our DFT code and VASP differed by 0.01 eV per atom on average in the coupling's effect on the formation energy.", "The hull is built from a list of measured and predicted phases of these elements, in the same method. Most of those were relaxed by a learned potential and then loosely by DFT, which in a few left the potential's cell as it was.", "The energies of the metals with a U, and of O₂, F₂ and Cl₂, each have a shift that is fitted to measured formation enthalpies.", "A label such as V1 counts that element's sites, in the structure's order.", "The formation energy is relative to bcc Rb, V's fitted energy and solid I₂.", "In our tests on five chlorides and bromides, the gap in r²SCAN with a U was up to 1.5 eV too narrow.", "r²SCAN+U+rVV10 can choose the wrong magnetic order, or give one to a crystal that really has none."], "caution": "Some of these results are doubtful; see the notes after them.", "values": {"formation_energy_eV_per_atom": -1.146, "energy_above_hull_meV_per_atom": 2, "band_gap_eV": 2.83, "gap_is_direct": false, "least_direct_gap_eV": 2.9, "density_g_per_cm3": 4.58, "volume_Å3_per_atom": 37.53, "magnetic_order": "antiferromagnetic", "kind_of_order_is_decided_in_this_method": true, "net_moment_μB_per_formula_unit": 0.0, "formation_energy_with_spin_orbit_eV_per_atom": -1.129, "band_gap_with_spin_orbit_eV": 2.79, "dimensions_of_bonding": 3, "is_polar": true, "nearest_neighbours_Å": {"V–I": 2.85, "Rb–I": 3.68}, "neighbours": {"Rb": "11 I at 3.68 to 4.43 Å [1 more I at 4.68 Å]", "V1": "6 I (3 at 2.85 and 3 at 2.86 Å) [VI₆ octahedron]", "V2": "6 I (3 at 2.85 and 3 at 2.86 Å) [VI₆ octahedron]", "I1": "2 V at 2.85 and 2.86 Å (74° apart) and 3 Rb (1 at 3.68 and 2 at 4.07 Å)", "I2": "2 V at 2.85 and 2.86 Å (74° apart) and 4 Rb (1 at 3.81, 2 at 3.97 and 1 at 4.43 Å)"}, "shortest_distances_of_other_pairs_Å": {"V–V": 3.43}, "lowest_mixture_of_other_formulas": [{"formula": "VI2", "space_group": "P-3m1", "share_of_atoms": 0.6, "formation_energy_eV_per_atom": -0.774, "structure_is_from": "the Materials Project"}, {"formula": "RbI", "space_group": "Fm-3m", "share_of_atoms": 0.4, "formation_energy_eV_per_atom": -1.71, "structure_is_from": "the Materials Project"}], "energy_above_that_mixture_meV_per_atom": 2}, "measured": ["Measured at an unlisted temperature: a = 13.863 Å and c = 6.807 Å (Zandbergen, Journal of Solid State Chemistry 37, 308, 1981; COD 1539988). The relaxed volume is 0.6% smaller. In the measured cell, the relaxed fractional coordinates put every atom within 0.24 Å of its measured place.", "The measured magnetic order is antiferromagnetic, by neutron scattering, at low temperature (quoted by Collins and Petrenko, arXiv:cond-mat/9706153, 1997).", "The measured ordered moment of its V atoms is 1.44 μB, at a low temperature, by neutron scattering (quoted by Collins and Petrenko, arXiv:cond-mat/9706153, 1997).", "The measured Néel temperature is 25 K, by neutron scattering (quoted by Collins and Petrenko, arXiv:cond-mat/9706153, 1997).", "A real order can be non-collinear, or repeat over a longer distance than any of the few arrangements that are calculated.", "An ordered moment that is measured by neutrons includes the orbital part, and in an antiferromagnet is lowered by zero-point fluctuations of the spins, while a calculated one is the spin within a sphere.", "Measured: volume 37.76 Å³/atom (diffraction)."], "structure": {"cell": {"a": 13.767, "c": 6.86}, "sites": [["Rb", "6c", 0.3374, 0, 0], ["V", "2a", 0, 0, 0.1623], ["V", "4b", "1/3", "2/3", 0.3033], ["I", "6c", 0.166, 0, 0.411], ["I", "12d", 0.1683, 0.4995, 0.5541]], "relaxed_in": "r²SCAN+U+rVV10 (U = 1 eV on V)", "before_relaxation": {"source": "a measured one from the Crystallography Open Database", "space_group": "P6_3cm", "cell": {"a": 13.863, "c": 6.807}, "sites": [["Rb", "6c", 0.33, 0, 0], ["V", "2a", 0, 0, 0.206], ["V", "4b", "1/3", "2/3", 0.302], ["I", "6c", 0.166, 0, 0.456], ["I", "12d", 0.171, 0.503, 0.552]]}}, "notes_on_the_results": {"notes": ["DFT reaches this structure both by itself and after a learned potential has taken the relaxation's first steps. No distortion of lower symmetry was looked for, except any that an order of spins or orbitals brings, so the crystal may be unstable against one.", "Through its 6 I, each V shares faces with 2 V. That count leaves out Rb.", "Another structure of this formula, one built by analogy in space group C2/m, is level with the crystal, and has nearly the same volume.", "The relaxed crystal is itself among the listed phases, one from the Materials Project, and the Materials Project or the COD lists a sample in its space group.", "In its magnetic order, a distortion shifts atoms by up to 0.02 Å, which is averaged out in the structure that is given.", "Occupations of the d shells' natural orbitals, out of 1 for each spin, with U = 1 eV on V: V1, majority 0.99 × 2, 0.98, 0.19 × 2 and minority 0.14 × 2, 0.05, 0.03 × 2; V2, majority 0.99 × 2, 0.98, 0.20 × 2 and minority 0.14 × 2, 0.05, 0.03 × 2.", "The band gap is indirect, from A to Γ. The least direct gap lies at a point near k = (0.22, 0, 0.44). Here k is in the reciprocal axes of the conventional cell."]}, "run_times": {"relaxation_and_ground_state": ["Our DFT code, r²SCAN+U+rVV10 single point, 25 runs (spin-polarised): from 18 s (30 atoms, 16 k-points, light settings) to 57 s (60 atoms, 8 k-points, light settings) on 16 vCPUs (AMD EPYC), summing to 12 min.", "Our DFT code, r²SCAN+U+rVV10 single point (30 atoms, 16 k-points, light settings): 53 s on 4 vCPUs (AMD EPYC).", "Our DFT code, r²SCAN+U+rVV10 relaxation, 7 runs (spin-polarised): from 32 s (30 atoms, 12 k-points, 4 steps) to 4.8 min (60 atoms, 48 k-points, 2 steps) on 16 vCPUs (AMD EPYC), summing to 12 min.", "Our DFT code, r²SCAN+U+rVV10 single point with band energies, 3 runs (30 atoms, spin-polarised): from 37 s (9 k-points, bands at 11 k-points) to 3.5 min (96 k-points, bands at 50 k-points) on 16 vCPUs (AMD EPYC), summing to 6.6 min.", "Our DFT code, r²SCAN+U+rVV10+SOC single point with band energies (30 atoms, 9 k-points, bands at 11 k-points): 1.9 min on 16 vCPUs (AMD EPYC).", "Together these used 8.7 vCPU-hours."]}}